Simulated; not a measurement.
{"formula": "WMo2MnB4", "space_group": "Amm2", "property": "electric field gradients and quadrupole couplings", "method": {"name": "r²SCAN", "program": "dft", "known_error": "In our tests on 74 crystals, none a known magnet or with a U, 83 quadrupole couplings lay typically 10% from the measured ones, but small ones can be far off, and in four salts with nearly degenerate d orbitals Fe's Mössbauer splittings were mostly 1.6 to 3 times too large."}, "notes": ["The gradients are for atoms at rest. Vzz is the tensor's principal value of largest size. A coupling is the size of eQVzz/h, for the isotope's tabulated quadrupole moment Q (Stone, IAEA, INDC(NDS)-0833, 2021). A site's number counts its element's sites in the structure's order.", "Spin–orbit coupling is left out, which can move the gradients at and beside W. In our tests it moved some heavy elements' by next to nothing, and Bi's in Bi₂Se₃ by over half.", "We haven't compared a gradient at W with measurement, so the known error doesn't cover it.", "The gradients are those of the magnetic state, whose order, uneven filling of the orbitals or slight distortion can give a site a gradient or an asymmetry that the structure's symmetry forbids. Where it makes a site's atoms differ, the largest is given. An NQR line leaves out the hyperfine field of that order, which would split it.", "The remaining notes are on the crystal's structure and ground state.", "r²SCAN can give a metal moments that are too large, or that the real one lacks, and can choose the wrong order."], "caution": "Some of these results are doubtful; see the notes after them.", "structure": {"cell": {"a": 6.083, "b": 3.145, "c": 8.334}, "sites": [["W", "2a", 0, 0, 0], ["Mo", "4c", 0.2541, 0, 0.2884], ["Mn", "2b", 0.5, 0, 0.0025], ["B", "2a", 0, 0, 0.7053], ["B", "2b", 0.5, 0, 0.6992], ["B", "4c", 0.2559, 0, 0.5791]], "relaxed_in": "r²SCAN", "starting_structure": "a calculated one, made by putting other elements into a structure from the Materials Project or the Crystallography Open Database and relaxing it with the learned potential PET-OMat"}, "values": {"sites": {"W": {"Vzz_1e21_V_per_m2": -8.22, "asymmetry": 0.41}, "Mo": {"Vzz_1e21_V_per_m2": 2.48, "asymmetry": 0.95, "isotope": "95Mo", "quadrupole_coupling_size_MHz": 1.32, "highest_NQR_line_MHz": 0.351}, "Mn": {"Vzz_1e21_V_per_m2": 0.61, "asymmetry": 0.47, "isotope": "55Mn", "quadrupole_coupling_size_MHz": 4.87, "highest_NQR_line_MHz": 1.41}, "B1": {"Vzz_1e21_V_per_m2": -0.25, "asymmetry": 0.68, "Vzz_axis": "along b", "isotope": "11B", "quadrupole_coupling_size_MHz": 0.243, "highest_NQR_line_MHz": 0.131}, "B2": {"Vzz_1e21_V_per_m2": 0.37, "asymmetry": 0.21, "Vzz_axis": "along c", "isotope": "11B", "quadrupole_coupling_size_MHz": 0.364, "highest_NQR_line_MHz": 0.183}, "B3": {"Vzz_1e21_V_per_m2": 0.36, "asymmetry": 0.14, "Vzz_axis": "towards a neighbouring B", "isotope": "11B", "quadrupole_coupling_size_MHz": 0.354, "highest_NQR_line_MHz": 0.178}}}, "ground_state": {"method": "r²SCAN", "program": "dft", "energy_above_hull_meV_per_atom": 24, "magnetic_order": "ferromagnetic"}, "notes_on_the_results": {"notes": ["By Löwdin's projections, B1's p orbital along the axis of Vzz holds 0.92 electrons, and the two across it 0.86 each on average; B2's p orbital along the axis of Vzz holds 0.90 electrons, and the two across it 0.89 each on average; B3's p orbital along the axis of Vzz holds 0.86 electrons, and the two across it 0.92 each on average. These counts move charge from anions to cations, so they compare only between sites with like neighbours, and to about 0.03 electron. In our tests an imbalance of under 0.2 electron followed the gradient poorly.", "At W, Mo and Mn, a coarser mesh of k-points may change the gradient by up to a quarter, or by 0.04 × 10²¹ V/m² where it is small.", "Where the asymmetry is near 1, Vzz's sign and axis say little."]}, "run_times": {"this_property": ["r²SCAN single point with electric field gradients, 2 runs (8 atoms, spin-polarised): 63 s (2,240 k-points) and 1.9 min (5,292 k-points) on 16 vCPUs (AMD EPYC).", "r²SCAN single point (8 atoms, 1,152 k-points, spin-polarised): 36 s on 16 vCPUs (AMD EPYC).", "Together these used 56 vCPU-minutes."]}}